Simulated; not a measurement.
{"formula": "AcPdPtO6", "space_group": "P-31c", "property": "Bader charges", "method": {"name": "r²SCAN, with Bader's analysis of the density", "program": "our DFT code", "known_error": "In our tests on over 100 crystals, our DFT code's and VASP's mean charges of an element differed by 0.01 e in the median, and by about 0.3 e at most, in perchlorates, where our DFT code's match a calculation with all the electrons."}, "notes": ["A Bader charge is not an oxidation state: in a salt it's usually smaller, and in an alloy it also counts how the atoms share the space.", "Our own script averages the atoms' charges, and gives any maximum of the density on a bond between two like atoms of a non-metal or metalloid to those atoms.", "Electrons between the atoms, as in an electride, count as an atom's unless the density has a maximum there.", "The values leave out spin–orbit coupling.", "The remaining notes are on the crystal's structure and ground state.", "Without a U, r²SCAN can turn an insulating oxide or halide with moments into a metal.", "r²SCAN can give a metal moments that are too large, or that the real one lacks, and can choose the wrong order."], "caution": "The crystal's structure or ground state is in some doubt; see the notes after the results.", "values": {"mean_charges_e": {"Pd": 1.55, "Pt": 1.8, "Ac": 2.42, "O": -0.96}, "mean_basin_volumes_Å3": {"Pd": 10.8, "Pt": 12.0, "Ac": 22.5, "O": 13.7}}, "structure": {"cell": {"a": 5.237, "c": 10.721}, "sites": [["Pd", "2c", "1/3", "2/3", 0.25], ["Pt", "2d", "2/3", "1/3", 0.25], ["Ac", "2b", 0, 0, 0], ["O", "12i", 0.0014, 0.3705, 0.6479]], "relaxed_in": "r²SCAN", "starting_structure": "a calculated one from the Alexandria database"}, "ground_state": {"method": "r²SCAN", "program": "our DFT code", "energy_above_hull_meV_per_atom": 76, "magnetic_order": "ferromagnetic", "kind_of_order_is_decided_in_this_method": false}, "notes_on_the_results": {"notes": ["The remaining notes are on the crystal's structure and ground state.", "The magnetic order is undecided, since the lowest states are too close to rank with confidence.", "Spin–orbit coupling takes the ground state's largest spin moment from 0.23 to 0.13 μB."]}, "run_times": {"this_property": ["Our DFT code, r²SCAN single point with Bader charges (18 atoms, 600 k-points, spin-polarised): 55 s on 16 vCPUs (Intel Xeon)."]}}